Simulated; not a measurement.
{"material": "amorphous Si₂N₂O", "defect": "interstitial Au", "method": "These results are calculated by density functional theory, in the hybrid HSE06 unless a key names another functional. The film is modelled by 6 periodic cells, with no surface, which were chosen from 32 for a low energy, a wide gap and few dangling bonds. First the learned potential PET-MAD-S 1.6 quenched 1 from the melt at about 60 K/ps, with springs to keep hot anions from pairing; learned NEP potentials quenched 5 from the melt at about 4 K/ps and a chosen density, with springs against gas molecules, and the learned PET-MAD-S 1.6 annealed those. r²SCAN then aged each by keeping whichever of over 100 local disturbances lowered it, and r²SCAN+rVV10 relaxed it to zero stress. Plain r²SCAN then relaxed its atoms once more. Each site is a random hollow of a cell. The film only relaxes about the defect, and isn't melted or annealed with it, so an impurity that was there during growth may be bonded otherwise. The search can move the defect by a bond or more, and to another place at each charge. Our plane-wave PAW DFT code relaxed each charge at fixed volume and spin, first in r²SCAN (500 eV) from distorted starts and from the neighbouring charges' structures, and then in HSE06 (450 eV) from the best of those, at the k-point (¼, ¼, ¼), with Γ too for the band edges. Spin–orbit coupling and zero-point motion are left out. Charged cells have Kumagai and Oba's correction, and vertical levels that of Gake et al., both in our own code, with the film's dielectric constants from perturbation theory in r²SCAN, at Γ in one to three of its cells.", "known_error": "In our tests, mostly on vacancies, H and main-group guests in oxides and nitrides, a site's thermodynamic level in HSE06 moved by 0.05 eV in VASP at the same structures (root mean square), by 0.2 in a cell four times as large, and by 0.2 with 60% more starts, which moved a mean of six sites by 0.1. Most hardly moved, and a few by 1 eV or more. Those starts moved HSE06's vertical levels by 0.4 eV, and formation energies in both HSE06 and r²SCAN by 0.2, apart from two sites in Si₃N₄. Where we compared them, HSE06's gaps of such cells lay from about 1.5 eV under measured ones (SiO₂ and AlN) to about 1 over (Nb₂O₅), so whether a level near an edge is in a real film's gap isn't settled.", "check_against_measurements": "We found no measured level of an identified defect in an amorphous nitride. In HSE06, eleven vertical levels in amorphous oxides were 0.9 eV from measured absorption, photoemission and detrapping energies (root mean square), which misses our bar of 0.6, though an absorption also has the attraction that these leave out. The error in a change was 1.2 eV, against 2.1 for predicting none. HSE06's thermodynamic levels in two silicate glasses failed against redox potentials in melts: under 80% of pairs were in order, and changes were worse than predicting none. A melt compensates each charge and these cells don't, and the errors follow the defect's charge, by about 1 eV for each unit.", "warnings": [], "definitions": "A level is the Fermi level at which two relaxed charges are equal in energy, whatever barrier lies between them. A vertical level keeps the atoms of its first charge, and has no attraction between electron and hole. Each method's edges are its own highest filled and lowest empty levels of the same cell with nothing added. They can be tail states, and they and the film's own traps can lie on the miscoordinated atoms that a fast quench leaves. U is the level at which a charge gains an electron less that at which it loses one. It is given only at sites where every carrier is on or beside the defect, and the spin on the Au changes in both steps with no bond between anions made or broken, so its mean needn't be the difference of the mean levels. A carrier counts as spread if under about half of it lies in a sphere of 15 atoms' volume. So small a cell can't hold a shallow, hydrogen-like state. A state with no unpaired electron is spin-restricted. Each method has its own state of each charge, which is the lowest that it found, except that one with a spread carrier has to be 0.7 eV lower to count, and one with a carrier trapped elsewhere 0.5 eV. Charges that weren't tried can be lower, as the film itself can trap further carriers. A bond is any contact within 0.45 Å of the covalent radii's sum that no third atom bridges at over 80°. Formation energies have the Fermi level at the method's own valence edge, and exchange atoms with fcc Au. They leave out what the glass itself gained, where undoing the defect shows a gain. If the Au held all the change, its formal valence would be the charge.", "charges_tried": ["+2", "+1", "0", "−1"], "charges_left_out_as_too_large_for_the_cell": ["+3"], "sites": 6, "levels": [{"charges": "+2/+1", "above_valence_edge_in_hse06_ev": {"mean": -0.15, "standard_deviation": 0.46, "sites": 6}, "below_conduction_edge_in_hse06_ev": {"mean": 4.84, "standard_deviation": 0.49, "sites": 6}, "above_valence_edge_by_site_in_hse06_ev": [-0.21, -0.06, -0.72, -0.41, -0.2, 0.67], "above_valence_edge_where_all_carriers_are_on_or_beside_the_defect_in_hse06_ev": {"mean": -0.56, "standard_deviation": 0.22, "sites": 2}, "above_valence_edge_in_r2scan_ev": {"mean": -0.63, "standard_deviation": 0.43, "sites": 6}, "notes_on_hse06": ["At 5 of the 6 sites it lies below the valence edge, so charge +2 is at best metastable.", "At 4 of the 6 sites a carrier lies mainly on the film's atoms beyond the defect's first neighbours at charge +2, in a trap that the film has anyway or that the defect made."]}, {"charges": "+1/0", "above_valence_edge_in_hse06_ev": {"mean": 2.47, "standard_deviation": 0.33, "sites": 6}, "below_conduction_edge_in_hse06_ev": {"mean": 2.21, "standard_deviation": 0.42, "sites": 6}, "above_valence_edge_by_site_in_hse06_ev": [2.61, 2.46, 2.42, 2.49, 1.91, 2.94], "above_valence_edge_in_r2scan_ev": {"mean": 1.67, "standard_deviation": 0.29, "sites": 6}}, {"charges": "0/−1", "above_valence_edge_in_hse06_ev": {"mean": 2.23, "standard_deviation": 0.4, "sites": 6}, "below_conduction_edge_in_hse06_ev": {"mean": 2.45, "standard_deviation": 0.43, "sites": 6}, "above_valence_edge_by_site_in_hse06_ev": [2.31, 2.72, 1.77, 2.07, 1.86, 2.66], "above_valence_edge_in_r2scan_ev": {"mean": 1.5, "standard_deviation": 0.34, "sites": 6}}, {"charges": "+1/−1", "above_valence_edge_in_hse06_ev": {"mean": 2.35, "standard_deviation": 0.33, "sites": 6}, "below_conduction_edge_in_hse06_ev": {"mean": 2.33, "standard_deviation": 0.39, "sites": 6}, "above_valence_edge_by_site_in_hse06_ev": [2.46, 2.59, 2.1, 2.28, 1.88, 2.8], "above_valence_edge_in_r2scan_ev": {"mean": 1.58, "standard_deviation": 0.29, "sites": 6}}], "vertical_levels": [{"from_charge": "+2", "to_charge": "+1", "above_valence_edge_in_hse06_ev": {"mean": 0.56, "standard_deviation": 0.58, "sites": 2}, "below_conduction_edge_in_hse06_ev": {"mean": 3.95, "standard_deviation": 0.2, "sites": 2}, "above_valence_edge_by_site_in_hse06_ev": [null, null, 0.15, 0.97, null, null], "notes_on_hse06": ["At 4 of the 6 sites there is no value, as a carrier lay away from the defect, the orbital nearest the gap wasn't the defect's, the changed state wasn't found on it, or a calculation failed. The mean leaves such sites out."]}, {"from_charge": "+1", "to_charge": "+2", "above_valence_edge_in_hse06_ev": {"mean": -1.51, "sites": 1}, "below_conduction_edge_in_hse06_ev": {"mean": 5.75, "sites": 1}, "above_valence_edge_by_site_in_hse06_ev": [null, null, -1.51, null, null, null], "notes_on_hse06": ["At 5 of the 6 sites there is no value, as a carrier lay away from the defect, the orbital nearest the gap wasn't the defect's, the changed state wasn't found on it, or a calculation failed. The mean leaves such sites out.", "At 1 of the 6 sites it lies within the valence band."]}, {"from_charge": "+1", "to_charge": "0", "above_valence_edge_in_hse06_ev": {"mean": 3.94, "standard_deviation": 0.6, "sites": 5}, "below_conduction_edge_in_hse06_ev": {"mean": 0.75, "standard_deviation": 0.56, "sites": 5}, "above_valence_edge_by_site_in_hse06_ev": [4.27, 3.8, 3.75, 4.75, 3.15, null], "notes_on_hse06": ["At 1 of the 6 sites there is no value, as a carrier lay away from the defect, the orbital nearest the gap wasn't the defect's, the changed state wasn't found on it, or a calculation failed. The mean leaves such sites out."]}, {"from_charge": "0", "to_charge": "+1", "above_valence_edge_in_hse06_ev": {"mean": 1.07, "standard_deviation": 0.25, "sites": 6}, "below_conduction_edge_in_hse06_ev": {"mean": 3.62, "standard_deviation": 0.38, "sites": 6}, "above_valence_edge_by_site_in_hse06_ev": [1.18, 1.49, 1.04, 0.75, 0.94, 1.0]}, {"from_charge": "0", "to_charge": "−1", "above_valence_edge_in_hse06_ev": {"mean": 3.64, "standard_deviation": 0.39, "sites": 6}, "below_conduction_edge_in_hse06_ev": {"mean": 1.05, "standard_deviation": 0.4, "sites": 6}, "above_valence_edge_by_site_in_hse06_ev": [3.99, 4.2, 3.38, 3.2, 3.38, 3.66]}, {"from_charge": "−1", "to_charge": "0", "above_valence_edge_in_hse06_ev": {"mean": 1.01, "standard_deviation": 0.51, "sites": 5}, "below_conduction_edge_in_hse06_ev": {"mean": 3.67, "standard_deviation": 0.46, "sites": 5}, "above_valence_edge_by_site_in_hse06_ev": [1.25, 0.61, 0.51, 0.92, null, 1.75], "notes_on_hse06": ["At 1 of the 6 sites there is no value, as a carrier lay away from the defect, the orbital nearest the gap wasn't the defect's, the changed state wasn't found on it, or a calculation failed. The mean leaves such sites out."]}], "u_by_charge_in_hse06_ev": {"+1": {"mean": 3.02, "standard_deviation": 0.16, "sites": 2}, "0": {"mean": -0.24, "standard_deviation": 0.31, "sites": 6}}, "states_in_hse06": [{"charge": "+2", "sites_by_where_its_carriers_lie": {"some trapped elsewhere in the film": 4, "on or beside the defect": 2}, "sites_where_it_is_the_lowest_of_the_charges_tried_somewhere_in_the_gap": 1, "sites_by_unpaired_electrons": {"1": 6}, "sites_by_element_with_most_spin": {"N": 5, "Au": 1}, "the_guests_spin_and_bonds_are_of": "the 2 of these sites with no carrier elsewhere", "spin_on_the_added_Au_where_the_state_has_unpaired_electrons": {"mean": 0.36, "standard_deviation": 0.08, "sites": 2}, "bonds_of_the_added_Au": {"N": {"mean_number": 2.5, "mean_length_angstrom": 2.35}, "O": {"mean_number": 1.0, "mean_length_angstrom": 2.29}}, "formation_energy_in_r2scan_ev": {"mean": 2.15, "standard_deviation": 0.68, "sites": 6}}, {"charge": "+1", "sites_by_where_its_carriers_lie": {"on or beside the defect": 6}, "sites_where_it_is_the_lowest_of_the_charges_tried_somewhere_in_the_gap": 6, "sites_by_unpaired_electrons": {"0": 6}, "bonds_of_the_added_Au": {"N": {"mean_number": 1.0, "mean_length_angstrom": 2.22}, "O": {"mean_number": 0.8, "mean_length_angstrom": 2.16}}, "formation_energy_in_r2scan_ev": {"mean": 1.53, "standard_deviation": 0.46, "sites": 6}}, {"charge": "0", "sites_by_where_its_carriers_lie": {"on or beside the defect": 6}, "sites_where_it_is_the_lowest_of_the_charges_tried_somewhere_in_the_gap": 1, "sites_by_unpaired_electrons": {"1": 6}, "sites_by_element_with_most_spin": {"Au": 6}, "spin_on_the_added_Au_where_the_state_has_unpaired_electrons": {"mean": 0.5, "standard_deviation": 0.1, "sites": 6}, "bonds_of_the_added_Au": {"Si": {"mean_number": 0.8, "mean_length_angstrom": 2.66}, "N": {"mean_number": 0.2, "mean_length_angstrom": 2.5}, "O": {"mean_number": 0.2, "mean_length_angstrom": 2.32}}, "formation_energy_in_r2scan_ev": {"mean": 3.2, "standard_deviation": 0.33, "sites": 6}}, {"charge": "−1", "sites_by_where_its_carriers_lie": {"on or beside the defect": 6}, "sites_where_it_is_the_lowest_of_the_charges_tried_somewhere_in_the_gap": 6, "sites_by_unpaired_electrons": {"0": 6}, "bonds_of_the_added_Au": {"Si": {"mean_number": 1.7, "mean_length_angstrom": 2.51}}, "formation_energy_in_r2scan_ev": {"mean": 4.69, "standard_deviation": 0.47, "sites": 6}}], "film": {"cells": 6, "atoms_in_a_cell": {"N": 44, "O": 22, "Si": 44}, "atoms_of_all_its_cells_by_number_of_bonds_in_r2scan": {"N": {"2": 3, "3": 257, "4": 4}, "O": {"2": 128, "3": 4}, "Si": {"4": 259, "5": 5}}, "density_in_r2scan_rvv10_g_per_cm3": 2.84, "static_dielectric_constant_in_r2scan": 6.31, "electronic_dielectric_constant_in_r2scan": 3.33, "gap_in_hse06_ev": 4.68, "gap_in_r2scan_ev": 3.73, "cells_found_to_trap_one_hole_stably_with_nothing_added_in_hse06": "6 of 6", "level_of_that_hole_above_valence_edge_in_hse06_ev": {"mean": 0.44, "standard_deviation": 0.3, "sites": 6}, "cells_found_to_trap_one_electron_stably_with_nothing_added_in_hse06": "6 of 6", "level_of_that_electron_above_valence_edge_in_hse06_ev": {"mean": 3.75, "standard_deviation": 0.5, "sites": 6}}, "run_times": ["a batch of r²SCAN relaxations in our DFT code, 118 runs (110 to 111 atoms): 11 to 618 s each on 16 vCPUs (AMD EPYC, Intel Xeon).", "a batch of r²SCAN single points in our DFT code, 6 runs (110 atoms): 8 to 13 s each on 16 vCPUs (AMD EPYC).", "a batch of HSE06 relaxations in our DFT code, 41 runs (110 to 111 atoms): 49 to 807 s each on 16 vCPUs (AMD EPYC).", "a batch of HSE06 single points in our DFT code, 12 runs (110 to 111 atoms): 23 to 621 s each on 16 vCPUs (AMD EPYC)."]}